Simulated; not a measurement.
{"what": "The least recoil energy that knocks I off a surface, as in sputtering and in the ion step of plasma atomic layer etching", "surface": "Si(100)-(2×1), with one H on each dimer atom, then modified (H replaced by I: 4 in the cell, or 3.4 per nm²)", "kick": "It's given to the I atom, along the outward normal.", "series": "Other records change the material, its ending, the modifier, its coverage, the kicked atoms or the angle.", "method": "Born–Oppenheimer molecular dynamics in plane-wave PAW DFT, with r²SCAN in VASP, a cutoff of 400 eV and no dipole correction. It has a shifted 2×2 mesh, Gaussian smearing of 0.08 eV, whose free energy it follows, and the PAW files H, I and Si.", "search": "The kicked atoms are given one common velocity, and the rest start still, at 0 K. Velocity Verlet moves them on VASP's forces, with no thermostat and a time step that keeps each move under about 0.1 Å. As bonds stretch, the electrons are solved again from spin-polarised starts, and a lower state is taken. A trial near the threshold then goes back to about where that state became the lower. The energy that it still gains is added to the outward motion of the kicked atoms and their ligands. A trial ends once the leading atom has turned back, or has come clear, with whatever it carries, by 2.5 Å more than the covalent radii's sum and at least 4 Å, or by 0.8 Å less once it's over the whole slab and pulled by under 0.2 eV/Å. One that does neither in 1.6 ps or 700 steps, or that nears the slab's next image, counts as not leaving. One that is clear counts as leaving if it has energy to spare. That is its kinetic energy along the normal, less the binding that remains and the numerical drift of the total energy, of which a hot molecule, or one with atoms that weren't kicked, is charged only its rise's share. The binding comes from the slab and the fragment calculated apart, each neutral and as it stands. Kicks are tried until one that takes it off and one that doesn't lie within 6%. That assumes that a stronger kick never does less, which can fail where the atom runs into others or can take them with it. Where that seemed likely, a weaker kick was tried too.", "limits": "This is one site and one direction, and counts only the first flight. What leaves is taken to be neutral, and the electrons stay in their lowest state that was found. Their total spin is free to change, which a real flight may be too quick for, and would then cost more. There are no vibrations, which would spread the threshold, and no spin–orbit coupling, which would lower it for a heavy open-shell atom. It isn't the ion energy at which sputtering begins, since an ion passes on only part of its energy, and that has to be turned outwards.", "check_against_measurements": "Three thresholds in r²SCAN were checked against electron-beam damage. A threshold's largest part is the energy to free an atom, which was checked by 24 elements' cohesive energies, without zero-point or spin–orbit terms. In r²SCAN those are a mean of 0.36 eV (6%) off, and the differences between elements 0.51 eV (25%), of which 94% have the right sign. The three thresholds meet the marks that were set beforehand, but those differences miss theirs, of 20%, so a comparison between elemental solids is rough. Its bonds to other elements weren't checked.", "slab": "H₂₀I₄Si₅₆, over 118 Å². The slab was cut from the bulk crystal, with 7 atomic layers and an H-capped back. The lowest 2 layers and their H are held. Of the surface before its modification: This is the flat monohydride, whereas a wafer that was last cleaned in HF is rougher and richer in H. The modified layer is the lowest, in r²SCAN+rVV10 in our DFT code, of those that learned potentials proposed after 5,978 trial structures. A plasma leaves a layer that is less ordered, and often thicker. Its lattice is r²SCAN+rVV10's, from our DFT code. Its free atoms were relaxed in r²SCAN in VASP, to a largest force of 0.03 eV/Å.", "threshold_in_r²SCAN": {"eV": 4.19, "between_eV": [4.128, 4.355], "found": "where the spare energy vanishes, by interpolation", "the_I_leaves_just_above_it_as": "I", "ratio_to_the_frozen_removal_energy": 1.37}, "the_kicked_atoms": {"about": "In r²SCAN, before the kick. Bonds are judged by distance, up to 1.25 times the covalent radii's sum, but none is counted between a compound's cations, and only one for an H on a non-metal. Bader's charges scatter by about 0.1 e between like atoms, and divide a bond between the host's own atoms unreliably.", "kicked_mass_Da": 126.9, "depth_of_the_I_under_the_highest_atom_Å": 0.0, "bonds_to_the_rest_Å": {"I–Si": [2.47]}, "Bader_charges_e": {"the_kicked_I": -0.52, "mean_of_the_atoms_that_hold_it": {"Si": 0.38}}, "the_slab's_gap_on_these_k_points_eV": 1.65}, "frozen_removal_energy": {"about": "The energy to take the kicked atoms far away with every atom frozen, theirs and the slab's, as single points on the r²SCAN structure. The slab and the free atoms are each neutral, and each the lowest that a few starting spins led to. The other methods start from r²SCAN's electronic states, and only rVV10 has long-range dispersion. Nothing relaxes, so it's more than a desorption energy.", "eV": {"r²SCAN": 3.07, "r²SCAN+rVV10": 3.25, "PBEsol": 3.29, "RPBE": 2.75, "HSE06": 3.05}, "the_methods": "agree that it costs energy", "spread_eV": 0.53, "spread_%_of_r²SCAN's": 17.4, "moments_in_r²SCAN_μB": {"free I": 1, "the slab that is left": 1.0}}, "trials_in_r²SCAN": [{"kick_eV": 4.128, "outcome": "I comes clear, but would fall back", "after_fs": 194, "steps_calculated": 89, "highest_rise_Å": 2.66, "kinetic_energy_along_the_normal_eV": 0.29, "binding_that_remains_eV": 0.33, "spare_eV": -0.06, "gained_by_changes_of_spin_state_eV": 0.02, "drift_of_the_total_energy_%_of_the_kick": 0.4}, {"kick_eV": 4.355, "outcome": "I leaves", "after_fs": 179, "steps_calculated": 82, "highest_rise_Å": 2.74, "kinetic_energy_along_the_normal_eV": 0.51, "binding_that_remains_eV": 0.32, "spare_eV": 0.18, "gained_by_changes_of_spin_state_eV": 0.03, "drift_of_the_total_energy_%_of_the_kick": 0.4}, {"kick_eV": 4.594, "outcome": "I leaves", "after_fs": 166, "steps_calculated": 76, "highest_rise_Å": 2.79, "kinetic_energy_along_the_normal_eV": 0.76, "binding_that_remains_eV": 0.29, "spare_eV": 0.45, "gained_by_changes_of_spin_state_eV": 0.03, "drift_of_the_total_energy_%_of_the_kick": 0.5}], "the_slowest_flight_that_left": {"about": "In r²SCAN, after the kick of 4.355 eV. The rise, the kinetic energy and the pull are along the normal, for the centre of mass of the kicked atoms with any ligands that hung on them, less any that have broken away. Their moment is that within the PAW spheres, which hold only part of it.", "columns": ["fs", "rise_Å", "kinetic_energy_eV", "the_cell's_potential_energy_eV", "pull_back_eV_per_Å", "moment_μB"], "rows": [[20.59, 0.51, 3.71, 0.57, 1.86, 0.0], [42.59, 1.0, 2.75, 1.35, 2.0, 0.0], [71.19, 1.53, 1.74, 2.31, 1.84, 0.0], [106.39, 2.02, 0.94, 3.11, 1.34, 0.0], [152.59, 2.5, 0.59, 3.36, 0.43, 0.4]], "hardest_pull_eV_per_Å": 2.0, "at_a_rise_of_Å": 0.91, "as_I_comes_clear": {"angle_from_the_normal_deg": 23, "kinetic_energy_of_its_sideways_motion_eV": 0.1, "kinetic_energy_of_the_slab_eV": 0.51, "largest_move_of_an_atom_of_the_slab_Å": 0.27}}, "least_energy_of_a_particle_that_could_give_the_kick": {"about": "By the kinematics of one elastic head-on collision, from the r²SCAN threshold. They hold only for one direct hit from behind the atom, as by an electron that has crossed a thin foil, and aren't thresholds for a plasma's ions.", "an_ion_eV": {"He": 35.3, "Ne": 8.84, "Ar": 5.75, "Kr": 4.37, "Xe": 4.19}, "an_electron_keV": 202.0}, "tests_of_the_method": {"The frozen removal energy in r²SCAN on a Γ-centred 3×3 mesh": {"eV": 3.07, "difference_eV": 0.0, "difference_%": 0.0}}, "structure": {"about": "In Å, with atoms counted from 0.", "cell": [[10.872, 0.0, 0.0], [0.0, 10.872, 0.0], [0.0, 0.0, 25.2]], "symbols": ["Si", "Si", "Si", "Si", "Si", "Si", "Si", "Si", "Si", "Si", "Si", "Si", "Si", "Si", "Si", "Si", "H", "H", "H", "H", "H", "H", "H", "H", "H", "H", "H", "H", "H", "H", "H", "H", "Si", "Si", "Si", "Si", "Si", "Si", "Si", "Si", "Si", "Si", "Si", "Si", "Si", "Si", "Si", "Si", "Si", "Si", "Si", "Si", "Si", "Si", "Si", "Si", "Si", "Si", "Si", "Si", "Si", "Si", "Si", "Si", "Si", "Si", "Si", "Si", "Si", "Si", "Si", "Si", "I", "I", "H", "I", "H", "H", "H", "I"], "positions": [[5.436, 5.436, 2.928], [8.154, 8.154, 2.928], [5.436, 0.0, 2.928], [8.154, 2.718, 2.928], [0.0, 5.436, 2.928], [2.718, 8.154, 2.928], [0.0, 0.0, 2.928], [2.718, 2.718, 2.928], [9.513, 6.795, 4.287], [1.359, 9.513, 4.287], [9.513, 1.359, 4.287], [1.359, 4.077, 4.287], [4.077, 6.795, 4.287], [6.795, 9.513, 4.287], [4.077, 1.359, 4.287], [6.795, 4.077, 4.287], [4.63, 4.63, 2.006], [6.242, 6.242, 2.006], [7.348, 7.348, 2.006], [8.959, 8.959, 2.006], [4.632, 10.068, 2.0], [6.239, 0.804, 2.0], [7.35, 1.914, 2.0], [8.957, 3.522, 2.0], [0.804, 6.239, 2.0], [10.068, 4.632, 2.0], [3.522, 8.957, 2.0], [1.914, 7.35, 2.0], [0.806, 0.806, 2.006], [10.066, 10.066, 2.006], [1.912, 1.912, 2.006], [3.524, 3.524, 2.006], [8.176, 5.413, 5.641], [0.023, 8.131, 5.643], [8.131, 0.023, 5.64], [10.848, 2.741, 5.643], [2.695, 5.459, 5.64], [5.412, 8.177, 5.643], [2.74, 10.849, 5.641], [5.459, 2.695, 5.643], [1.361, 6.793, 7.083], [4.075, 9.515, 7.083], [1.36, 1.359, 6.915], [4.075, 4.078, 6.915], [6.796, 6.795, 6.914], [9.511, 9.513, 6.915], [6.797, 1.358, 7.084], [9.511, 4.079, 7.084], [0.0, 5.436, 8.485], [2.718, 8.154, 8.483], [0.0, 0.001, 8.231], [2.718, 2.719, 8.233], [5.436, 5.436, 8.23], [8.154, 8.154, 8.232], [5.436, 0.001, 8.484], [8.154, 2.718, 8.484], [4.162, 6.73, 9.721], [6.86, 9.428, 9.722], [4.011, 1.446, 9.722], [6.709, 4.144, 9.722], [9.447, 6.881, 9.723], [1.273, 9.579, 9.722], [9.598, 1.293, 9.724], [1.425, 3.992, 9.725], [3.228, 4.93, 10.914], [5.939, 7.651, 10.964], [2.211, 0.507, 10.913], [4.932, 3.223, 10.964], [7.644, 5.946, 10.913], [10.368, 8.658, 10.964], [8.662, 10.364, 10.914], [0.505, 2.213, 10.966], [7.963, 11.059, 13.183], [2.914, -0.2, 13.177], [0.145, 2.573, 12.363], [2.542, 5.635, 13.183], [5.579, 8.011, 12.36], [5.293, 2.862, 12.36], [10.729, 8.298, 12.361], [8.332, 5.251, 13.185]], "held_atoms": [0, 1, 2, 3, 4, 5, 6, 7, 8, 9, 10, 11, 12, 13, 14, 15, 16, 17, 18, 19, 20, 21, 22, 23, 24, 25, 26, 27, 28, 29, 30, 31], "kicked_atoms": [72], "direction_of_the_kick": [0, 0, 1], "moves_of_over_0.2_Å_by_the_end_of_the_trial_at_4.355_eV": {"Si 50": [-0.05, 0.02, 0.2], "Si 53": [-0.02, 0.05, 0.2], "Si 57": [-0.09, 0.0, 0.23], "Si 62": [0.0, 0.09, 0.23], "Si 65": [-0.09, -0.06, 0.17], "Si 69": [0.08, -0.08, 0.25], "Si 71": [0.06, 0.09, 0.17], "I 72": [0.33, -0.33, 2.74], "H 74": [0.12, 0.11, 0.18], "H 76": [-0.11, -0.12, 0.18], "H 78": [0.05, -0.05, 0.26]}}, "run_times": ["r²SCAN relaxation in VASP (80 atoms): 362 s on 32 vCPUs (AMD EPYC).", "single point in VASP (r²SCAN), 7 runs (79 to 80 atoms): 90 to 581 s each on 32 vCPUs (AMD EPYC, Intel Xeon).", "single points of a free atom or molecule in VASP, in several spin states (r²SCAN) (1 atoms): 58 s on 16 vCPUs (Intel Xeon).", "a leg of a r²SCAN trajectory in VASP, 3 runs (80 atoms): 1,890 to 2,914 s each on 32 vCPUs (AMD EPYC, Intel Xeon).", "single points in VASP (r²SCAN, r²SCAN+rVV10, PBEsol, RPBE), 2 runs (79 to 80 atoms): 100 to 323 s each on 32 vCPUs (AMD EPYC).", "single points of a free atom or molecule in VASP, in several spin states (r²SCAN, r²SCAN+rVV10, PBEsol, RPBE) (1 atoms): 73 s on 16 vCPUs (AMD EPYC).", "r²SCAN single point in VASP, with Bader's charges by critic2 (80 atoms): 125 s on 32 vCPUs (AMD EPYC).", "single points in VASP (r²SCAN, HSE06), 2 runs (79 to 80 atoms): 584 to 1,084 s each on 32 vCPUs (AMD EPYC).", "single points of a free atom or molecule in VASP, in several spin states (r²SCAN, HSE06) (1 atoms): 51 s on 16 vCPUs (AMD EPYC)."]}